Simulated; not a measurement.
{"formula": "Ba3InRu2O9", "space_group": "P6_3/mmc", "property": "vacancy", "of": {"defect": "Ru vacancy", "ends_as": "In on Ru's site beside a vacancy of In", "charge": 0}, "method": {"name": "r²SCAN supercell, relaxed in a fixed cell", "program": "dft", "known_error": "In 25 pure metals the vacancy's energy was 0.3 eV from the measured one on average and up to 1.1 eV off, and five vacancies other than O's in compounds with a gap were 0.2 to 1.1 eV too low; no alloy or metallic compound was checked, and of magnetic compounds only two oxides, whose O vacancies were 0.3 and 0.9 eV too high."}, "notes": ["It is in an antiferromagnetic supercell of 90 atoms that repeats every 10.1 Å.", "In the compound the chemical potential of Ru is at most its element's, and wherever it is lower, the vacancy costs less by as much.", "Only the neutral defect was calculated, though in a crystal with a gap a charged one may cost less.", "The remaining notes are on the crystal's structure and ground state.", "r²SCAN can choose the wrong magnetic order, or give one to a crystal that really has none."], "caution": "The crystal's structure or ground state is in some doubt; see the notes after the results.", "values": {"formation_energy_with_its_atom_put_in_its_element_eV": 3.21, "the_same_with_no_atom_moved_eV": 8.85, "element_as": "hcp Ru (space group P6_3/mmc)", "change_of_net_moment_muB": 2.0}, "structure": {"cell": {"a": 5.855, "c": 14.258}, "sites": [["Ba", "2b", 0, 0, 0.25], ["Ba", "4f", "1/3", "2/3", 0.0926], ["In", "2a", 0, 0, 0], ["Ru", "4f", "1/3", "2/3", 0.6603], ["O", "6h", 0.5117, 0.0234, 0.25], ["O", "12k", 0.1721, 0.3442, 0.5865]], "relaxed_in": "r²SCAN", "starting_structure": "a measured one from the Crystallography Open Database"}, "ground_state": {"method": "r²SCAN", "program": "dft", "energy_above_hull_meV_per_atom": 0, "magnetic_order": "antiferromagnetic"}, "notes_on_the_results": {"notes": ["Relaxing moves the nearest atoms: 6 O by 0.06 to 0.19 Å outwards. One In atom moves into the empty site and leaves its own, so the defect is an antisite beside a vacancy of In. The distances that shorten by 0.4 Å or more, to under 3.6 Å, are 1 In–Ru from 5.91 to 2.76 Å, 2 In–O from 4.60 to 2.06 Å, 3 Ba–In from 6.87 to 3.59 Å, 1 In–O from 6.10 to 2.20 Å and 2 In–O from 4.61 to 2.26 Å.", "The crystal's gap in r²SCAN is 0.64 eV, and the vacancy leaves 5.0 empty states in it, about 0.5 eV above the valence band.", "A learned potential (PET-OMat) gave DFT its first guess, and found no other low minimum by pushing the atoms around this vacancy. Eight further starting structures for DFT had a new bond or two between the vacancy's anions, or one anion moved into the empty site. Those gave no clearly lower form. The potential also relaxed nearby atoms of other elements into the empty site. Only its lowest result was a further starting structure for DFT, with one In moved in from 4.1 Å away. That led to the lowest form. No run began with a new bond between the anions around the site that the In left, which might lower the form with the moved In. A form with the site still empty could persist behind a barrier, which wasn't calculated. Such a search can miss a still lower form. Also relaxed: the same site from a starting structure with an anion in the empty site, 0.39 eV higher (its largest move is Ba's 0.59 Å); the same site from its first guess, 0.48 eV higher (its largest move is Ba's 0.59 Å); the same site from a starting structure with bonded anions, 2.59 eV higher (its largest move is O's 0.77 Å and its shortest new contact is O–O at 1.48 Å); the same site from a starting structure with an anion in the empty site, 2.73 eV higher; the same site from a starting structure with bonded anions, 2.96 eV higher; the same site from a starting structure with bonded anions, 3.08 eV higher; the same site from a starting structure with bonded anions, 5.03 eV higher; the same site from a starting structure with bonded anions, 5.10 eV higher; the same site from a starting structure with bonded anions, 5.68 eV higher. Part of that comparison is only on the relaxation's coarser k-points.", "The remaining notes are on the crystal's structure and ground state.", "Without a U, the gap in r²SCAN of a compound with moments on an open d shell can be several times too narrow.", "The ground state leaves out spin–orbit coupling, which is strong on Ru, and can change or remove the moments, and with them the order and any gap."]}, "run_times": {"this_property": ["The learned potential PET-OMat, relaxations of a supercell with a vacancy (89 atoms, 1 defect position): 68 s on 16 vCPUs (Intel Xeon).", "r²SCAN relaxation in a fixed cell, 10 runs (89 atoms, 18 k-points, spin-polarised): from 3.7 min (7 steps) to 16 min (14 steps) on 16 vCPUs (Intel Xeon), summing to 1.7 h.", "r²SCAN single point, 6 runs (89 atoms, spin-polarised): from 70 s (18 k-points) to 6.7 min (48 k-points) on 16 vCPUs (Intel Xeon), summing to 17 min.", "r²SCAN single point, 2 runs (30 atoms, spin-polarised): 45 s (54 k-points) and 98 s (144 k-points) on 4 vCPUs (Intel Xeon 6975P-C).", "r²SCAN relaxation in a fixed cell, 2 runs (18 k-points, spin-polarised): 5.5 min (89 atoms, 8 steps) and 15 min (90 atoms, 6 steps) on 16 vCPUs (Intel Xeon).", "r²SCAN single point, 2 runs (89 atoms, spin-polarised): 5.4 min (48 k-points) and 7.3 min (18 k-points) on 16 vCPUs (Intel Xeon).", "Together these used 41 vCPU-hours.", "Its runs, timed or not, include those on the perfect crystal, but not any shared ones behind its element's energy.", "Besides those, the learned potential PET-OMat, relaxations with an atom of another element moved into the empty site: 13 min on 16 vCPUs (Intel Xeon), for 64 vacancies at once."]}}